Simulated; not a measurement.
{"formula": "GaNb2Te4", "space_group": "C2/m", "property": "plasma frequency and Fermi velocity", "method": {"name": "r²SCAN+rVV10", "program": "The DFT code and BoltzTraP2 26.3.1", "known_error": "In our tests on 28 metals, its plasma frequencies missed the measured ones by 13% in the median and were mostly too high, most of all in the magnets Fe and FeSn, at 1.7 and 2.6 times the measured."}, "notes": ["BoltzTraP2 interpolated the bands from 861 irreducible k-points. The sums over the Fermi surface are at 300 K, without spin–orbit coupling. The plasma frequency is Drude's, unscreened. All electrons are taken to have one mean free path λ, which isn't calculated. Correlations that make electrons heavier are left out."], "values": {"plasma_frequency_eV": 2.32, "rms_fermi_velocity_1e5_m_per_s": 3.88, "resistivity_times_mean_free_path_1e-16_ohm_m2": 38.2, "lowest_plasma_frequency_eV": 1.58, "highest_plasma_frequency_eV": 3.24, "resistivity_times_mean_free_path_along_best_axis_1e-16_ohm_m2": 21.0, "resistivity_times_mean_free_path_along_worst_axis_1e-16_ohm_m2": 84.5}, "structure": {"cell": {"a": 15.955, "b": 3.619, "c": 6.675, "beta": 108}, "sites": [["Ga", "2a", 0, 0, 0], ["Nb", "4i", 0.2568, 0, 0.3239], ["Te", "4i", 0.1126, 0, 0.4693], ["Te", "4i", 0.3456, 0, 0.9978]], "relaxed_in": "r²SCAN+rVV10", "starting_structure": "a calculated one from the Alexandria database"}, "ground_state": {"method": "r²SCAN+rVV10", "program": "dft", "energy_above_hull_meV_per_atom": 118, "magnetic_order": "none"}, "notes_on_the_results": {"notes": ["The plasma frequency is 3.24 eV along b, 1.76 normal to the ab plane and 1.58 along a, with a root mean square of 2.32. On their own k-mesh, these sums have 0.36 states per eV and atom at the Fermi level.", "The resistivity times λ is 21.0 × 10⁻¹⁶ Ω m² along b, 52.3 at 3° from the normal to the ab plane and 84.5 at 3° from a, with a harmonic mean of 38.2.", "The remaining notes are on the crystal's structure and ground state.", "The crystal lies 118 meV per atom above another structure of this formula, one built by analogy with a form of GeNb₂Te₄, in space group P2_1/c."]}, "run_times": {"this_property": ["r²SCAN+rVV10 single point with band energies, 5 runs (7 atoms, 240 k-points): from 14 s (bands at 320 k-points) to 26 s (bands at 861 k-points) on 16 vCPUs (Intel Xeon), summing to 86 s.", "BoltzTraP2, band interpolation and Boltzmann transport, 3 runs (7 atoms, 5 bands): from 2 s (348 irreducible k-points) to 4 s (861 irreducible k-points) on 4 vCPUs (AMD EPYC), summing to 9 s.", "Together these used 24 vCPU-minutes."]}}